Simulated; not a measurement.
{"reaction": "AlCl2(OiPr) → AlCl2 + OiPr", "what": "Loss of OiPr from dichloro(isopropoxo)aluminium as a radical, in the gas", "ligands": {"OiPr": "isopropoxo"}, "about": "Each species is calculated as one uncharged molecule in vacuum, in its lowest form found, whatever its form in a real solid, liquid or vapour. Molecules are chosen to fill series, and some have never been made.", "series": ["Loss of OiPr from MCl2(OiPr) as a radical, in the gas", "Loss of X from AlCl2X as a radical, in the gas", "Loss of OiPr from Al(OiPr)Z2 as a radical, in the gas", "Loss of OiPr from Al(OiPr)ₙCl₃₋ₙ as a radical, in the gas"], "method": {"program": "The DFT code, in Gaussian basis sets, with all electrons and scalar relativity (X2C).", "structures": "Shapes, conformers and spins were searched with the learned potential OrbMol-v2. The lowest few of each spin were then relaxed in PBE0-D3(BJ), which also gave the harmonic vibrations. That used x2c-TZVPPall on C and H, and the energies' basis on other atoms.", "energies": "Single points on those structures, each with a search for lower electronic states, in x2c-TZVPPall (quadruple zeta from K on) with added diffuse functions, and with no counterpoise correction. Open shells are unrestricted, and so is a singlet where that lowers it. Each species has the spin that is lowest in ωB97M-V, which is the main method. ωB97M(2) is a double hybrid.", "CCSD(T)": "On restricted Hartree–Fock orbitals, in x2c-TZVPPall, plus MP2's change on going to x2c-QZVPPall with added diffuse functions. Hf to Hg instead have cc-pwCVTZ-PP and cc-pwCVQZ-PP, with core potentials. The valence is correlated, with any shells just under it, and the rest is frozen. It isn't extrapolated to a complete basis.", "thermal_terms": "An ideal gas at 1 bar, of rigid rotors with PBE0-D3(BJ)'s unscaled harmonic vibrations. The entropy of modes under about 100 cm⁻¹ is damped by Grimme's formula. Only one conformer counts, so entropies and free energies of floppy molecules are rough. All the methods share these terms, and the spin–orbit shift.", "charges_and_bond_orders": "Intrinsic charges and spin populations come from the DFT code's own form of intrinsic atomic orbitals, and bond orders are Wiberg–Mayer indices in similar orbitals.", "spin_orbit_coupling": "Only degenerate radicals' first-order lowering is counted, from their PBE0 orbitals, or for a free atom from the DFT code's built-in PBE atom."}, "check_against_measurements": "This reaction counts as unchecked, as the check had too few cases like it. On 36 measured main-group bond enthalpies (nearly all to H, halogens or alkyls, and none of them to Ga or In), ωB97M-V is off by a mean of 10 kJ/mol (3.1%), and passes the marks that were set beforehand.", "check_of_the_search": "Of 139 random reactions that were searched again, with 2.5 times the effort and other random starts, 0 of 263 species and 2 of 32 saddles came out over 4 kJ/mol lower. The largest fall in a barrier was 41 kJ/mol (13%). The reaction enthalpies moved by a mean of 0.1 kJ/mol (0.04%). That leaves out 1 whose repeat hadn't ended.", "products_less_reactants": {"enthalpy_at_298_K_kJ_per_mol": {"ωB97M-V": 480.1, "PBE0-D3(BJ)": 449.6, "r²SCAN-D4": 448.8, "ωB97M(2)": 478.5, "CCSD(T)": 485.2}, "agreement": "The 5 values agree on its sign. They span 36 kJ/mol, or 8% of ωB97M-V's.", "its_parts_kJ_per_mol": {"ωB97M-V electronic energy": 492.1, "spin–orbit shift": 0.0, "PBE0-D3(BJ) zero-point energy": -13.0, "heating to 298 K": 1.0}, "PBE0-D3(BJ)_entropy_at_298_K_J_per_mol_K": 183, "ωB97M-V_Gibbs_energy_at_1_bar_kJ_per_mol": {"298 K": 426, "500 K": 386, "700 K": 347}, "D3(BJ)_dispersion's_part_of_PBE0's_value_kJ_per_mol": 10.5}, "the_broken_bond_in_PBE0-D3(BJ)": {"ligand": "OiPr", "distances_Å": {"Al–O": 1.663}, "bond_order": 0.83, "relaxed_force_constant_N_per_m": 435, "ligand's_intrinsic_charge_e": -0.45, "ligand's_Bader_charge_e": -0.82, "electronic_energy_to_part_the_unrelaxed_fragments_kJ_per_mol": 466, "their_relaxation_afterwards_kJ_per_mol": {"the rest": -1, "the ligand": -5}}, "ceilings_on_the_rate": {"method": "A rough ceiling, as no path was searched: the equilibrium constant, times the rate at which the two products would rejoin if every collision of hard spheres 5 Å across did so, and at most kT/h. A barrier to rejoining, a change of spin or the need to line up makes the real rate lower, perhaps by powers of ten. It's the forward rate alone, in the high-pressure limit, so a small molecule at a reactor's pressure can be far slower, and a surface far faster. The rates aren't checked against measurements, and an error of 10 kJ/mol changes one 8-fold at 300 °C. The methods share their entropies, whose error can be tenfold too, and isn't in the spread.", "200 °C": {"log10_of_the_rate_per_s": {"ωB97M-V": -33.4, "PBE0-D3(BJ)": -30.1, "r²SCAN-D4": -30.0, "ωB97M(2)": -33.2, "CCSD(T)": -34.0}, "spread_across_methods_in_powers_of_ten": 4.0, "in_ωB97M-V": {"set_by": "the products' parting", "ΔH_kJ_per_mol": 479, "log10_of_the_prefactor_of_exp(−ΔH/RT)_per_s": 19.4}}, "300 °C": {"log10_of_the_rate_per_s": {"ωB97M-V": -24.1, "PBE0-D3(BJ)": -21.4, "r²SCAN-D4": -21.3, "ωB97M(2)": -24.0, "CCSD(T)": -24.6}, "spread_across_methods_in_powers_of_ten": 3.3, "in_ωB97M-V": {"set_by": "the products' parting", "ΔH_kJ_per_mol": 478, "log10_of_the_prefactor_of_exp(−ΔH/RT)_per_s": 19.4}}, "400 °C": {"log10_of_the_rate_per_s": {"ωB97M-V": -17.6, "PBE0-D3(BJ)": -15.2, "r²SCAN-D4": -15.2, "ωB97M(2)": -17.5, "CCSD(T)": -18.0}, "spread_across_methods_in_powers_of_ten": 2.8, "in_ωB97M-V": {"set_by": "the products' parting", "ΔH_kJ_per_mol": 477, "log10_of_the_prefactor_of_exp(−ΔH/RT)_per_s": 19.4}}}, "species": [{"species": "AlCl2(OiPr)", "name": "dichloro(isopropoxo)aluminium", "formula": "C3H7AlCl2O", "spin": "singlet", "starts_relaxed": {"by the learned potential": 32, "by DFT, until clearly higher": 3}, "in_PBE0-D3(BJ)": {"bonds_to_the_centre": [{"ligand": "Cl", "count": 1, "distances_Å": {"Al–Cl": 2.083}, "bond_order": 0.93, "relaxed_force_constant_N_per_m": 265, "ligand's_intrinsic_charge_e": -0.37}, {"ligand": "Cl", "count": 1, "distances_Å": {"Al–Cl": 2.073}, "bond_order": 0.97, "relaxed_force_constant_N_per_m": 278, "ligand's_intrinsic_charge_e": -0.36}, {"ligand": "OiPr", "count": 1, "distances_Å": {"Al–O": 1.663}, "bond_order": 0.83, "relaxed_force_constant_N_per_m": 435, "ligand's_intrinsic_charge_e": -0.45}], "angles_degrees": {"Cl–Al–Cl": [119], "Cl–Al–O": [118, 123]}, "centre's_charge_e": {"intrinsic": 1.18, "Bader": 2.45}, "dipole_moment_D": 2.24, "highest_filled_level_eV": -8.49, "orbital_gap_eV": 7.48, "zero_point_energy_kJ_per_mol": 268.0, "entropy_at_298_K_J_per_mol_K": 407, "strongest_harmonic_infrared_bands_[cm⁻¹,km/mol]": [[612, 195], [723, 50], [1061, 84], [1217, 322], [3125, 53]], "atoms_Å": "Al 0.000 0.000 0.000; Cl 0.658 0.640 -1.869; Cl -2.024 -0.358 0.268; C 2.857 1.315 1.412; C 2.407 -0.123 1.563; C 3.206 -1.071 0.691; O 1.025 -0.241 1.287; H 2.256 1.973 2.041; H 3.903 1.426 1.702; H 2.758 1.639 0.372; H 2.529 -0.422 2.610; H 4.264 -1.043 0.958; H 2.849 -2.095 0.812; H 3.114 -0.789 -0.362"}}, {"species": "AlCl2", "name": "aluminium dichloride", "formula": "AlCl2", "spin": "doublet", "⟨S²⟩_in_ωB97M-V": 0.751, "starts_relaxed": {"by the learned potential": 8, "by DFT, until clearly higher": 3}, "in_PBE0-D3(BJ)": {"bonds_to_the_centre": [{"ligand": "Cl", "count": 2, "distances_Å": {"Al–Cl": 2.101}, "bond_order": 1.0, "relaxed_force_constant_N_per_m": 241, "ligand's_intrinsic_charge_e": -0.36}], "angles_degrees": {"Cl–Al–Cl": [119]}, "centre's_charge_e": {"intrinsic": 0.72, "Bader": 1.63}, "centre's_intrinsic_spin_population": 0.83, "dipole_moment_D": 1.49, "highest_filled_level_eV": -6.72, "orbital_gap_eV": 3.38, "zero_point_energy_kJ_per_mol": 7.0, "entropy_at_298_K_J_per_mol_K": 290, "strongest_harmonic_infrared_bands_[cm⁻¹,km/mol]": [[144, 7], [456, 46], [571, 169]], "atoms_Å": "Al 0.000 0.000 0.000; Cl 0.997 0.455 -1.792; Cl 0.917 -1.303 1.369"}}, {"species": "OiPr", "name": "isopropoxyl radical", "formula": "C3H7O", "smiles": "CC(C)[O]", "spin": "doublet", "⟨S²⟩_in_ωB97M-V": 0.754}], "run_times": ["search over shapes, conformers and spins, with the learned potential OrbMol-v2, 3 runs (3 to 14 atoms): 9 to 74 s each on 4 vCPUs (AMD EPYC).", "PBE0-D3(BJ) relaxations and vibrations, in the DFT code (14 atoms): 190 s on 8 vCPUs (AMD EPYC).", "single points in four functionals, with PBE0's charges and bond orders, in the DFT code (14 atoms): 72 s on 8 vCPUs (AMD EPYC).", "PBE0-D3(BJ) relaxations and vibrations, in the DFT code, 2 runs (3 to 11 atoms): 31 to 35 s each on 4 vCPUs (AMD EPYC).", "single points in four functionals, with PBE0's charges and bond orders, in the DFT code, 2 runs (3 to 11 atoms): 10 to 49 s each on 4 vCPUs (AMD EPYC).", "CCSD(T) in a triple-zeta basis, and MP2 in a quadruple-zeta one, in the DFT code (14 atoms): 82 s on 16 vCPUs (AMD EPYC).", "CCSD(T) in a triple-zeta basis, and MP2 in a quadruple-zeta one, in the DFT code (3 atoms): 8 s on 4 vCPUs (AMD EPYC).", "CCSD(T) in a triple-zeta basis, and MP2 in a quadruple-zeta one, in the DFT code (11 atoms): 95 s on 8 vCPUs (AMD EPYC).", "PBE0-D3(BJ) single points of the two unrelaxed fragments, in the DFT code (11 atoms): 9 s on 4 vCPUs (AMD EPYC)."]}